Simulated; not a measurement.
{"formula": "CsCuTiSe3", "space_group": "P2_1/m", "property": "spin–orbit splittings at the band edges", "method": {"name": "r²SCAN with spin–orbit coupling", "program": "dft", "known_error": "In our tests on 11 semiconductors with no atom heavier than tellurium, r²SCAN's split-off energies were typically 5% under the measured ones (in Carrier and Wei, arXiv:cond-mat/0403409), while its gaps are usually too narrow, and its spin splittings have had only one test against measurement (Sakano et al., arXiv:1205.3005)."}, "notes": ["The bands, and so the gap, were made self-consistent with spin–orbit coupling, with no atom moved.", "The crystal has an inversion, which with time reversal keeps every level twofold, so no band's spins are split.", "Coordinates of k are in the reciprocal axes of the conventional cell.", "The remaining notes are on the crystal's structure and ground state.", "r²SCAN+rVV10 puts Cu's and Ag's filled d levels too high, so such a compound's gap is typically 0.6 to 1.1 eV too narrow, and can close."], "values": {"r²SCAN_gap_without_the_coupling_eV": 0.2, "r²SCAN_gap_with_the_coupling_eV": 0.18, "valence_top_at": "Γ", "conduction_bottom_at": "zone-boundary point k = (0, 0, 0.5)", "valence_spin_splitting_meV": 0, "valence_spin_splitting_coefficient_α_eV_Å": 0, "conduction_spin_splitting_meV": 0, "conduction_spin_splitting_coefficient_α_eV_Å": 0}, "structure": {"cell": {"a": 9.039, "b": 3.794, "c": 10.003, "beta": 117.45}, "sites": [["Cs", "2e", 0.0197, 0.25, 0.2662], ["Cu", "2e", 0.5234, 0.25, 0.6031], ["Ti", "2e", 0.4695, 0.25, 0.1614], ["Se", "2e", 0.3475, 0.25, 0.8668], ["Se", "2e", 0.6621, 0.25, 0.4373], ["Se", "2e", 0.7349, 0.25, 0.8592]], "relaxed_in": "r²SCAN+rVV10", "starting_structure": "a calculated one from the Alexandria database"}, "ground_state": {"method": "r²SCAN+rVV10", "program": "dft", "energy_above_hull_meV_per_atom": 17, "magnetic_order": "none"}, "notes_on_the_results": {"notes": ["Without the coupling, neither edge is a threefold level that lies clear of the other bands, so no split-off energy is given."]}, "run_times": {"this_property": ["r²SCAN single point, 2 runs (12 atoms): 14 s (32 k-points) and 28 s (140 k-points) on 4 vCPUs (Intel Xeon).", "r²SCAN single point with band energies, 2 runs (12 atoms, 72 k-points): 8 s (bands at 49 k-points) and 13 s (bands at 148 k-points) on 16 vCPUs.", "r²SCAN single point with band energies (12 atoms, 72 k-points, bands at 22 k-points): 34 s on 4 vCPUs (Intel Xeon).", "r²SCAN+SOC single point with band energies (12 atoms, 63 k-points, with a search for the band edges over many further k-points): 30 s on 16 vCPUs (Intel Xeon).", "Together these used 19 vCPU-minutes."]}}